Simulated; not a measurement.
{"formula": "Li2Ba2SbAs", "space_group": "P-6m2", "property": "self-trapping of a carrier as a small polaron", "of": {"carrier": "hole"}, "method": {"name": "r²SCAN+rVV10 supercell at one k-point, searched from several distortions in PBEsol, with the carrier's self-interaction avoided by taking its energy from an orbital of the distorted, neutral cell and its forces from a run with a twentieth of it", "program": "VASP 6.6.1, with our DFT code for the permittivities", "known_error": "In 34 cases in oxides and halides, of which only three were free holes, it agreed with measurement on whether a carrier traps itself."}, "notes": ["A starting distortion around a single atom was calculated for Sb and As, and for no other element.", "Only a few of the crystal's bonds and sites were distorted, so a trap elsewhere isn't ruled out.", "The values leave out spin–orbit coupling.", "The remaining notes are on the crystal's structure and ground state.", "Without spin–orbit coupling, a narrow gap in r²SCAN+rVV10 of a compound of Sb, Te, Hg or Tl can be too wide as well as too narrow.", "With spin–orbit coupling a gap in r²SCAN+rVV10 is usually too narrow, so it needn't be nearer the real one than the gap without."], "values": {"trapping_energy_eV": 0.0}, "structure": {"cell": {"a": 4.76, "c": 8.955}, "sites": [["Li", "1a", 0, 0, 0], ["Li", "1d", "1/3", "2/3", 0.5], ["Ba", "2i", "2/3", "1/3", 0.2402], ["Sb", "1b", 0, 0, 0.5], ["As", "1c", "1/3", "2/3", 0]], "relaxed_in": "r²SCAN+rVV10", "starting_structure": "a calculated one from the Open Quantum Materials Database"}, "ground_state": {"method": "r²SCAN+rVV10", "program": "our DFT code", "energy_above_hull_meV_per_atom": 14, "magnetic_order": "none"}, "notes_on_the_results": {"notes": ["The supercell has 48 atoms, and its images lie 9.5 Å apart. In that cell, at one mean-value k-point, away from Γ, VASP relaxed two starting distortions with PBEsol, in which none bound the hole, and then the likeliest of them with r²SCAN+rVV10. In r²SCAN+rVV10, at that k-point, the undistorted cell's highest filled orbital is 58% on Sb, 18% on As, 14% on Ba and 10% on Li, counting only what lies within spheres about the atoms.", "No self-trapped hole was found. From the likeliest starting structure it spread too far to count as localised in both functionals, even when the forces that it exerts on the atoms were artificially increased. So the trapping energy is given as 0. A large polaron, wider than the cell, isn't ruled out."]}, "run_times": {"this_property": ["Our DFT code, r²SCAN single point, 2 runs (6 atoms): 8 s (75 k-points) and 16 s (320 k-points) on 4 vCPUs (Intel Xeon).", "Our DFT code, r²SCAN single point with band energies, 2 runs (6 atoms, 75 k-points): 9 s (bands at 18 k-points) and 17 s (bands at 56 k-points) on 4 vCPUs (Intel Xeon).", "Our DFT code, r²SCAN DFPT Γ-point phonons, permittivity and Born charges with their ground state (6 atoms, 196 k-points, further k-points of its own for the field's response): 49 s on 16 vCPUs (Intel Xeon).", "pydefect, finite-size charge corrections, 3 runs: 3 to 4 s each on 4 vCPUs (AMD EPYC), summing to 10 s."]}}